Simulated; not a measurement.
{"formula": "SrPdZn2Ga", "space_group": "Imm2", "property": "Bader charges", "method": {"name": "r²SCAN, with Bader's analysis of the density", "program": "our DFT code", "known_error": "In our tests on over 100 crystals, our DFT code's and VASP's mean charges of an element differed by 0.01 e in the median, and by about 0.3 e at most, in perchlorates, where our DFT code's match a calculation with all the electrons."}, "notes": ["A Bader charge is not an oxidation state: in a salt it's usually smaller, and in an alloy it also counts how the atoms share the space.", "Our own script averages the atoms' charges, and gives any maximum of the density on a bond between two like atoms of a non-metal or metalloid to those atoms.", "Electrons between the atoms, as in an electride, count as an atom's unless the density has a maximum there."], "values": {"mean_charges_e": {"Sr": 1.4, "Pd": -0.82, "Zn": -0.18, "Ga": -0.22}, "mean_basin_volumes_Å3": {"Sr": 19.0, "Pd": 23.4, "Zn": 18.7, "Ga": 20.5}}, "structure": {"cell": {"a": 4.436, "b": 4.439, "c": 10.181}, "sites": [["Sr", "2a", 0, 0, 0], ["Pd", "2b", 0, 0.5, 0.247], ["Zn", "2a", 0, 0, 0.3719], ["Zn", "2b", 0, 0.5, 0.7498], ["Ga", "2a", 0, 0, 0.6287]], "relaxed_in": "r²SCAN", "starting_structure": "a calculated one from the Alexandria database"}, "ground_state": {"method": "r²SCAN", "program": "our DFT code", "energy_above_hull_meV_per_atom": 57, "magnetic_order": "none"}, "repeats": [{"of": "Bader's analysis", "report": ["The program critic2 divided VASP's r²SCAN density of our DFT code's structure among the atoms by Bader's method.", "Bader charges, in e, as each element's mean: Sr +1.40, Pd −0.83, Zn −0.18 and Ga −0.21."]}], "run_times": {"this_property": ["Our DFT code, r²SCAN single point with Bader charges (5 atoms, 864 k-points): 32 s on 4 vCPUs (AMD EPYC)."]}}